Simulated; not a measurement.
{"formula": "KInP2O7", "space_group": "P2_1/c", "property": "electric field gradients and quadrupole couplings", "method": {"name": "r²SCAN", "program": "dft", "known_error": "In our tests on 74 crystals, 83 quadrupole couplings of various elements lay typically 10% from the measured ones, and within 25% four times in five, though small ones can be far off."}, "notes": ["The gradients are for atoms at rest. Vzz is the tensor's principal value of largest size. A coupling is the size of eQVzz/h, for the isotope's tabulated quadrupole moment Q (Stone, IAEA, INDC(NDS)-0833, 2021). A site's number counts its element's sites in the structure's order.", "Spin–orbit coupling is left out, which can move the gradients at and beside In. In our tests it moved some heavy elements' by next to nothing, and Bi's in Bi₂Se₃ by over half.", "The remaining notes are on the crystal's structure and ground state.", "The gap in r²SCAN is typically 20 to 30% too narrow, by our tests."], "structure": {"cell": {"a": 7.421, "b": 10.495, "c": 8.462, "beta": 106.81}, "sites": [["K", "4e", 0.1717, 0.1781, 0.0604], ["In", "4e", 0.2351, 0.5983, 0.2576], ["P", "4e", 0.1293, 0.6013, 0.8227], ["P", "4e", 0.4446, 0.6411, 0.6945], ["O", "4e", 0.0109, 0.0027, 0.2156], ["O", "4e", 0.0689, 0.7316, 0.7448], ["O", "4e", 0.1285, 0.5968, 0.999], ["O", "4e", 0.3235, 0.6075, 0.5229], ["O", "4e", 0.3427, 0.5757, 0.8192], ["O", "4e", 0.3586, 0.0846, 0.7611], ["O", "4e", 0.4623, 0.717, 0.2359]], "relaxed_in": "r²SCAN", "starting_structure": "a measured one from the Crystallography Open Database"}, "values": {"sites": {"K": {"Vzz_1e21_V_per_m2": -1.36, "asymmetry": 0.57, "isotope": "39K", "quadrupole_coupling_size_MHz": 1.98, "highest_NQR_line_MHz": 1.04}, "In": {"Vzz_1e21_V_per_m2": -3.04, "asymmetry": 0.31, "Vzz_axis": "at 75° to its shortest bond (to O)", "isotope": "115In", "quadrupole_coupling_size_MHz": 56.8, "highest_NQR_line_MHz": 9.4}, "P1": {"Vzz_1e21_V_per_m2": 5.16, "asymmetry": 0.14}, "P2": {"Vzz_1e21_V_per_m2": 5.16, "asymmetry": 0.08}, "O1": {"Vzz_1e21_V_per_m2": 9.32, "asymmetry": 0.37, "isotope": "17O", "quadrupole_coupling_size_MHz": 5.77, "highest_NQR_line_MHz": 1.69}, "O2": {"Vzz_1e21_V_per_m2": 8.87, "asymmetry": 0.47, "isotope": "17O", "quadrupole_coupling_size_MHz": 5.49, "highest_NQR_line_MHz": 1.58}, "O3": {"Vzz_1e21_V_per_m2": 10.7, "asymmetry": 0.25, "isotope": "17O", "quadrupole_coupling_size_MHz": 6.63, "highest_NQR_line_MHz": 1.96}, "O4": {"Vzz_1e21_V_per_m2": 10.6, "asymmetry": 0.1, "isotope": "17O", "quadrupole_coupling_size_MHz": 6.55, "highest_NQR_line_MHz": 1.96}, "O5": {"Vzz_1e21_V_per_m2": 12.9, "asymmetry": 0.53, "isotope": "17O", "quadrupole_coupling_size_MHz": 7.96, "highest_NQR_line_MHz": 2.28}, "O6": {"Vzz_1e21_V_per_m2": 9.6, "asymmetry": 0.35, "isotope": "17O", "quadrupole_coupling_size_MHz": 5.94, "highest_NQR_line_MHz": 1.74}, "O7": {"Vzz_1e21_V_per_m2": 9.49, "asymmetry": 0.45, "isotope": "17O", "quadrupole_coupling_size_MHz": 5.88, "highest_NQR_line_MHz": 1.7}}}, "ground_state": {"method": "r²SCAN", "program": "dft", "energy_above_hull_meV_per_atom": 0, "magnetic_order": "none"}, "notes_on_the_results": {"notes": ["By Löwdin's projections, In's p orbital along the axis of Vzz holds 0.38 electrons, and the two across it 0.37 each on average. These counts move charge from anions to cations, so they compare only between sites with like neighbours, and to about 0.03 electron. In our tests an imbalance of under 0.2 electron followed the gradient poorly."]}, "run_times": {"this_property": ["r²SCAN single point with electric field gradients (44 atoms, 60 k-points): 17 s on 16 vCPUs (AMD EPYC).", "r²SCAN single point (44 atoms, 60 k-points): 37 s on 16 vCPUs (AMD EPYC).", "Together these used 14 vCPU-minutes."]}}